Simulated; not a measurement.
{"material": "amorphous In₆₇Ga₁₄Zn₁₁Al₈ oxide", "nominal_atomic_percent": {"Al": 3.27, "Ga": 5.73, "In": 27.4, "O": 59.1, "Zn": 4.5}, "how_its_cells_were_made": "The learned potential PET-MAD-S 1.6 cooled 6 melts of about 99 atoms (starting temperature 3000 to 3300 K) at 66 to 210 K/ps, with its pressure corrected to DFT's, to 45% of their starting temperature, and then to 300 K in a few ps. VASP, in r²SCAN+rVV10 without spin, then relaxed each glass's atoms and volume at 0 K. Springs kept the hot anions from pairing. So fast a quench leaves more disorder than a real glass has, and the composition may really crystallise or unmix.", "cell": "Number 4 of 6. One cell's values scatter about the glass's.", "atoms_in_the_cell": {"Al": 3, "Ga": 6, "In": 27, "O": 59, "Zn": 5}, "structure": {"method": "A learned potential's quench, last relaxed in r²SCAN+rVV10 by our DFT code.", "cubic_cell_side_angstrom": 10.839, "positions_angstrom": {"Al": [[10.17, 1.83, 7.77], [0.86, 4.08, 6.38], [9.07, 1.82, 10.38]], "Ga": [[9.21, 4.88, 9.9], [8.07, 10.83, 3.74], [0.63, 10.69, 10.11], [2.82, 9.32, 5.41], [4.68, 4.6, 8.02], [6.44, 2.87, 4.65]], "In": [[3.71, 1.2, 3.56], [3.37, 4.19, 4.7], [9.58, 7.79, 8.86], [8.46, 6.86, 1.26], [2.95, 4.56, 1.47], [5.82, 8.82, 2.88], [3.5, 9.72, 0.78], [8.69, 3.32, 2.34], [4.14, 6.77, 10.53], [1.17, 7.01, 6.38], [10.37, 10.05, 6.68], [2.93, 7.32, 3.1], [7.04, 9.81, 8.83], [5.04, 7.19, 6.29], [2.33, 1.34, 6.79], [10.76, 1.92, 4.45], [10.82, 5.33, 3.69], [0.34, 9.47, 3.21], [8.35, 8.09, 5.38], [1.36, 4.24, 9.38], [3.84, 9.37, 8.48], [3.58, 1.88, 9.89], [8.53, 5.11, 6.23], [1.12, 1.93, 1.56], [6.39, 0.59, 0.73], [5.87, 10.7, 5.97], [0.89, 7.42, 0.54]], "O": [[3.06, 8.12, 6.85], [5.57, 9.01, 7.34], [8.8, 2.31, 8.69], [10.16, 3.93, 5.46], [5.13, 2.14, 0.32], [3.29, 3.49, 8.51], [8.54, 9.1, 7.34], [6.48, 0.69, 7.72], [4.89, 5.06, 0.7], [7.71, 8.03, 9.91], [2.89, 8.42, 10.02], [10.07, 6.45, 10.52], [4.63, 2.59, 4.91], [7.83, 2.47, 0.64], [1.43, 10.5, 5.97], [0.06, 0.39, 8.47], [3.86, 0.05, 5.36], [9.12, 1.41, 3.22], [10.4, 0.93, 0.43], [1.82, 2.78, 5.43], [3.34, 0.53, 8.32], [9.55, 9.74, 4.54], [1.27, 0.59, 3.24], [9.85, 1.2, 6.18], [7.27, 3.49, 6.14], [2.22, 5.83, 10.59], [9.86, 8.4, 1.89], [7.62, 5.27, 10.81], [0.27, 8.32, 7.61], [10.71, 9.06, 10.32], [4.67, 10.69, 2.28], [2.15, 3.09, 0.12], [4.31, 8.26, 4.45], [1.53, 8.22, 4.52], [1.85, 8.82, 1.85], [6.77, 3.8, 3.12], [10.28, 3.51, 10.36], [6.17, 3.9, 8.79], [6.72, 1.06, 4.47], [0.04, 3.3, 2.79], [7.02, 6.61, 5.97], [6.92, 9.39, 4.62], [0.77, 2.82, 7.73], [7.45, 10.15, 2.05], [8.72, 5.72, 8.27], [1.6, 5.33, 5.13], [1.42, 6.05, 2.27], [4.01, 5.49, 3.22], [0.9, 5.35, 7.66], [4.32, 5.22, 6.33], [5.23, 10.08, 10.21], [2.21, 0.41, 0.08], [5.06, 6.41, 8.67], [6.88, 7.07, 2.56], [4.37, 7.89, 1.52], [9.87, 6.63, 5.31], [2.84, 2.88, 2.74], [8.12, 0.14, 10.28], [9.15, 5.34, 2.5]], "Zn": [[9.09, 9.8, 0.71], [6.94, 6.26, 9.16], [7.06, 2.48, 7.8], [6.24, 3.74, 10.79], [5.87, 5.43, 2.5]]}}, "density": {"method": "The volume that VASP's r²SCAN+rVV10 gave after the learned potential's quench.", "known_error": "It was 4% from the measured density (root mean square) in 45 oxide glasses and dense films.", "g_per_cm3": 6.35}, "thermal_conductivity": {"method": "Calculated by the harmonic theory of Allen and Feldman, in r²SCAN+rVV10 without spin, by our plane-wave PAW DFT code. That relaxed the cell's atoms again at its volume, to 0.003 eV/Å, and found its force constants by perturbation theory, at 500 eV and Γ. They were interpolated to 4×4×4 wavevectors, with the long-ranged forces of the Born charges. A mode's diffusivity sums its couplings to the others by the heat flux, and we gave that sum's delta function a Gaussian's standard deviation of 1 meV, which is four spacings of the lower half of the modes. The modes have Bose–Einstein statistics, and the structure is frozen at every temperature. Anharmonicity, the long free paths of sound waves, any electrons' heat and a film's interfaces are left out.", "known_error": "It usually reads low, and it failed its check on films. For about 55 bulk oxide glasses at room temperature, it gave a median 0.8 of the measured value, and 0.65 to 1.1 for eight in ten. About a quarter of those were measured as diffusivities, which we multiplied by our own heat capacities. For 19 oxide and nitride films the median was 0.8 too, but that range was 0.5 to 1.6, and it predicted the changes between one laboratory's films no better than assuming none. In–Zn and In–Ga–Zn oxides read 0.45 to 0.75, and no oxide of Hf or Zr could be checked. Other temperatures are nearly unchecked, and the cold values can be much lower still, as Si₃N₄'s was at 100 K.", "at_300_k_w_per_m_k": 0.808, "along_x_y_and_z_at_300_k_w_per_m_k": [0.771, 0.908, 0.743], "by_temperature_w_per_m_k": {"100 K": 0.45, "150 K": 0.594, "200 K": 0.694, "250 K": 0.761, "300 K": 0.808, "400 K": 0.863, "500 K": 0.893, "600 K": 0.911}}, "dielectric_response": {"method": "Perturbation theory in r²SCAN+rVV10 by our DFT code, on a shifted 2×2×2 mesh, with the ions' part from the harmonic modes at Γ. One soft mode can dominate that part in a cell.", "known_error": "These weren't themselves checked against measurements. In 356 oxide cells both constants were a median 2% above those of a method in VASP, whose static constant erred by about 25% against measured oxides. That one was 1.6 to 1.8 times too high for five of nine films with much La or Zr, and only 0.4 to 0.6 of the four highest measured constants, those of Nb₂O₅, SrTa₂O₆, LaLuO₃ and a bismuth borate.", "electronic_dielectric_constant": 4.22, "static_dielectric_constant": 14.7, "mean_born_charges_e": {"Al": 2.76, "Ga": 2.84, "In": 3.26, "O": -2.1, "Zn": 2.18}}, "notes_on_the_results": {"remarks": ["1 of the 6 melts showed Bragg peaks at first, and ended amorphous only when cooled again, faster."]}, "run_times": ["r²SCAN+rVV10 relaxation, perturbation theory with a field and Allen–Feldman sums in our DFT code (100 atoms): 552 s on 16 vCPUs (AMD EPYC)."]}